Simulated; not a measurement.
{"formula": "Y10CoAl3", "space_group": "P6_3/mmc", "property": "magnetic moments under pressure", "method": {"name": "r²SCAN, from cells of slightly less and more volume with the shape and atoms relaxed, at 0 K", "program": "dft", "known_error": "In our tests of r²SCAN on three strongly magnetic metals, the net moment's fall with pressure was within 12% of the measured one in two of them, but three times too small in YFe₂, and in 29 crystals whose d ln m/d ln V was 1 or more, another meta-GGA found no magnetic order in half, and typically differed by a factor of two in the rest."}, "notes": ["The remaining notes are on the crystal's structure and ground state.", "r²SCAN puts the magnetic metals Cr, Fe and Co too low in energy beside many of their compounds, so one that has been made can seem unstable, most of all where that element is among its competing phases.", "r²SCAN can give a metal moments that are too large, or that the real one lacks, and can choose the wrong order."], "caution": "Some of these results are doubtful; see the notes after them.", "values": {"log_moment_slope_with_log_volume": 8.65, "hydrostatic_bulk_modulus_GPa": 50.0}, "structure": {"cell": {"a": 9.597, "c": 9.586}, "sites": [["Y", "2a", 0, 0, 0], ["Y", "6h", 0.5421, 0.0842, 0.25], ["Y", "12k", 0.2092, 0.4184, 0.0638], ["Co", "2c", "1/3", "2/3", 0.25], ["Al", "6h", 0.8867, 0.7734, 0.25]], "relaxed_in": "r²SCAN", "starting_structure": "a calculated one from the Materials Cloud three-dimensional crystals database, as copied in the data set Massive Atomic Diversity"}, "ground_state": {"method": "r²SCAN", "program": "dft", "energy_above_hull_meV_per_atom": 14, "magnetic_order": "ferrimagnetic"}, "notes_on_the_results": {"notes": ["With 2% less and more volume (steps of 0.02 in ln V), and the shape and atoms relaxed, in the same magnetic order, the pressure changes by +1.03 and −0.96 GPa, which is a bulk modulus of 50.0 GPa. Each 1% of volume changes a by 0.43% and c by 0.14%.", "The integral of the spin density's size, which is 0.22 μB per atom, changes by −19.20% when squeezed and by +15.40% when stretched, so d ln m/d ln V is 8.65. The net moment changes by −0.318 and +0.251 μB per formula unit.", "Its elastic constants didn't settle whether the structure is mechanically stable, and these results are for it with its symmetry kept."]}, "run_times": {"this_property": ["r²SCAN relaxation in a fixed cell, 5 runs (28 atoms, 162 k-points, spin-polarised): from 86 s (2 steps) to 4.2 min (4 steps) on 16 vCPUs (AMD EPYC), summing to 13 min."]}}